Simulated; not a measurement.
{"formula": "TlBiBr4", "space_group": "C2/c", "property": "refractive index and optical absorption", "method": {"name": "r²SCAN+rVV10 by independent particles, moved to HSE06's gap, without excitons, local fields, phonons or spin–orbit coupling", "program": "dft", "known_error": "In our tests on 54 crystals with direct gaps over 1.2 eV, it missed the refractive index measured below the gap by 3% on average, while Abbe numbers were about a quarter too high, and absorption near the edge was often only half the measured."}, "notes": ["If p, d or f levels of Tl and Bi form a band edge, spin–orbit coupling mixes them, which can brighten a weak or forbidden transition, though not one that parity forbids, and can shrink the spread between polarisations.", "The onsets share the error of HSE06's gap. In our tests on ten halides of Tl or Pb, HSE06 without spin–orbit coupling missed the measured gap by 0.3 eV on average, either way.", "In our tests on five halides of Tl or Pb, HSE06's gap with the coupling was 0.4 to 1.0 eV narrower than the measured one.", "Coordinates of k are in the reciprocal axes of the conventional cell.", "The remaining notes are on the crystal's structure and ground state.", "Without spin–orbit coupling, the gap in r²SCAN+rVV10 of a compound of Pb, Bi or Po can be far wider than the real one, as it is in PbTe and Bi₂Te₃.", "With spin–orbit coupling a gap in r²SCAN+rVV10 is usually too narrow, so it needn't be nearer the real one than the gap without."], "caution": "Some of these results are doubtful; see the notes after them.", "values": {"refractive_index_at_long_wavelengths": 2.19, "electronic_permittivity": 4.78, "refractive_index_at_589_nm": 2.31, "refractive_index_at_589_nm_by_polarisation": {"at 7° from c": 2.26, "nearly perpendicular to the bc plane": 2.3, "along b": 2.38}, "birefringence_at_long_wavelengths": 0.094, "birefringence_at_589_nm": 0.118, "abbe_number": 12, "onset_of_direct_absorption_at_1_per_μm_eV": 3.74, "onset_above_band_gap_eV": 0.33, "onset_of_direct_absorption_at_10_per_μm_eV": 3.94, "direct_absorption_at_589_nm_per_μm": 0, "efficiency_of_an_ideal_solar_cell_0.5_μm_thick_by_direct_absorption_percent": 0.5}, "structure": {"cell": {"a": 7.901, "b": 18.714, "c": 6.745, "beta": 116.25}, "sites": [["Tl", "4e", 0, 0.1911, 0.25], ["Bi", "4e", 0, 0.4311, 0.25], ["Br", "8f", 0.2355, 0.4495, 0.715], ["Br", "8f", 0.2361, 0.3288, 0.2042]], "relaxed_in": "r²SCAN+rVV10", "starting_structure": "a calculated one from the Alexandria database"}, "ground_state": {"method": "r²SCAN+rVV10", "program": "dft", "energy_above_hull_meV_per_atom": 52, "magnetic_order": "none"}, "notes_on_the_results": {"notes": ["Every transition is moved up by 0.48 eV, which makes the least direct gap 3.56 eV, as in HSE06. The band gap in HSE06 is 3.41 eV, and without phonons nothing is absorbed between the two.", "The transition across r²SCAN+rVV10's least direct gap, at the zone-boundary point k = (0, 1, 0), is forbidden or nearly so: its Kane energy 2|p|²/m is under 0.01 eV. The first transition at that point whose mean Kane energy is 1 eV or more lies 0.66 eV higher.", "Some polarisation reaches 1 per μm at 3.65 eV, and at 3.84 eV all of them do, a spread of 0.19 eV.", "Up to 11 eV, the mean ε₂, smoothed, has peaks of 9.1 at 5.5 eV and 3.4 at 9.9 eV.", "Spin–orbit coupling, which is left out, narrows the least direct gap by 0.85 eV, and may move the onsets by as much. The Abbe number would be lower, with the edge so near to blue light. A solar cell's efficiency could be far from this one."]}, "run_times": {"this_property": ["HSE06 single point with band energies (12 atoms, 24 k-points, bands at 1 k-point): 2.0 min on 16 vCPUs (AMD EPYC).", "r²SCAN+rVV10 single point with independent-particle optics, 2 runs (12 atoms, 40 k-points): 58 s (1 k-point for the optics, 31 empty bands) and 9.5 min (76 empty bands) on 4 vCPUs (Intel Xeon).", "Together these used 75 vCPU-minutes."]}}